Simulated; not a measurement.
{"formula": "BiSbO4", "space_group": "C2/c", "property": "relaxed structure and ground state", "method": {"name": "BLYP", "program": "dft", "in_general": "The crystal is relaxed with density functional theory in a plane-wave PAW code, using BLYP, a GGA functional, with spin. DFT starts from a learned potential's guess (PET-MAD or PET-OMat) where that lies near the starting structure, and from the starting structure too where the guess goes far. A few collinear magnetic orders are tried wherever a moment survives, and the relaxation keeps the starting symmetry unless such an order lowers it. All this is at 0 K, for perfectly ordered crystals, without zero-point energy, spin–orbit coupling, a Hubbard U or long-range dispersion forces.", "caveats": ["Spin–orbit coupling, which is left out, may narrow this gap. In our tests on 266 insulators with bismuth, pooled over methods from PBE and r²SCAN to hybrids and G₀W₀, it took 0.45 eV off the gap in the median, and up to 1.7."]}, "values": {"volume_Å3_per_atom": 14.6, "density_g_per_cm3": 7.48, "formation_energy_eV_per_atom": -1.273, "band_gap_eV": 1.97, "least_direct_gap_eV": 1.98, "magnetic_order": "none"}, "structure": {"cell": {"a": 12.331, "b": 5.025, "c": 5.776, "beta": 101.74}, "sites": [["Bi", "4e", 0, 0.2275, 0.25], ["Sb", "4c", 0.25, 0.25, 0], ["O", "8f", 0.0965, 0.0932, 0.9571], ["O", "8f", 0.1883, 0.507, 0.7273]], "relaxed_in": "BLYP", "starting_structure": "a measured one from the Crystallography Open Database", "before_relaxation": {"space_group": "C2/c", "cell": {"a": 12.029, "b": 4.878, "c": 5.452, "beta": 105.29}, "sites": [["Bi", "4e", 0, 0.2375, 0.25], ["Sb", "4c", 0.25, 0.25, 0], ["O", "8f", 0.095, 0.091, 0.966], ["O", "8f", 0.188, 0.458, 0.678]]}}, "measured": ["Measured at 293 K: a = 12.029 Å, b = 4.878 Å, c = 5.452 Å and β = 105.29° (Acta Chemica Scandinavica, 1995; COD 1558107). The relaxed volume is 13.6% larger. In the measured cell, the relaxed fractional coordinates put every atom within 0.36 Å of its measured place."], "notes_on_the_results": {"notes": ["Relaxed BiSbO₄: space group C2/c, 12 atoms in the primitive cell, 14.60 Å³ per atom, 7.48 g/cm³", "Neighbours: Bi has 6 O (2 at 2.21, 2 at 2.36 and 2 at 2.70 Å). Sb has 6 O (2 at 2.02, 2 at 2.05 and 2 at 2.06 Å) [SbO₆ octahedron, angles 81 to 99°]. O1 has 1 Sb at 2.02 Å and 2 Bi at 2.21 and 2.36 Å. O2 has 2 Sb at 2.05 and 2.06 Å (137° apart) and 1 Bi at 2.70 Å. The shortest Bi–Sb distance is 3.66 Å, Bi–Bi 3.68 Å and Sb–Sb 3.83 Å.", "Formation energy: −1.273 eV per atom, from rhombohedral Bi (space group R-3m), rhombohedral Sb (space group R-3m) and O₂ molecules.", "Magnetism: no moments survive from a start with parallel spins.", "Band gap (BLYP): 1.97 eV, indirect, from Γ to a point near k = (0.76, 0, −0.01). The least direct gap is 1.98 eV, at a point near k = (0.67, 0, 0). Spin–orbit coupling, which is left out, may narrow this gap. In our tests on 266 insulators with bismuth, pooled over methods from PBE and r²SCAN to hybrids and G₀W₀, it took 0.45 eV off the gap in the median, and up to 1.7. Here k is in the reciprocal axes of the conventional cell."]}, "run_times": {"this_calculation": ["BLYP single point, 2 runs (12 atoms): 19 s (60 k-points, spin-polarised) and 24 s (240 k-points) on 4 vCPUs (Intel Xeon).", "BLYP relaxation, 2 runs (12 atoms): 14 s (50 k-points, 2 steps) and 16 s (60 k-points, 9 steps) on 4 vCPUs (Intel Xeon).", "BLYP single point with band energies, 2 runs (12 atoms, 50 k-points): 8 s (bands at 17 k-points) and 19 s (bands at 130 k-points) on 4 vCPUs (Intel Xeon).", "Together these used 6.7 vCPU-minutes."]}}